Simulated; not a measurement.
{"property": "capture of carriers at a defect's level", "host": "polar orthorhombic HfO₂", "formula": "HfO2", "space_group": "Pca2_1", "defect": "a vacancy of Hf", "symbol": "v_Hf", "level": "(-3/-4)", "series": ["Capture at the levels of v_Hf in polar orthorhombic HfO₂", "Capture at the (-3/-4) level of v_Hf in polar orthorhombic HfO₂, alone and with a neighbouring defect", "Capture at the (-3/-4) level of defects on a site of Hf in polar orthorhombic HfO₂", "Capture at the (-3/-4) level of a vacancy on a cation's site, in several hosts"], "method": "Every value is calculated by DFT, and not measured, in our plane-wave PAW DFT code. Each is under its method's name: the screened hybrid HSE06; DD-r²SCAN, which is r²SCAN with a share of 1/ε∞ = 0.212 of unscreened exact exchange; the middle-range hybrid HISS; or plain r²SCAN, whose gap is too narrow. The cell has 144 sites, on r²SCAN's lattice, with one mean-value k-point and smooth cutoffs centred on 510 eV (HSE06 and HISS) and 540 eV (DD-r²SCAN and r²SCAN). Each charge's start came from a search of many sites, shapes and spins in r²SCAN and HSE06, on an earlier build. HSE06 relaxed those starts. To find two states that a downhill path joins, one charge's structure is then given the other charge and relaxed. Each method relaxed both states at those spins, and followed each along the line through the minima, with closed shells kept unpolarised. Lower electronic states were searched for at both minima's structures, and not at the other points. The points take a looser SCF tolerance than the default, which moved a test's energy by under 0.2 meV. Where the carrier leaves its orbital on the defect, the difference of the two curves is extended as a straight line. Levels have Kumagai and Oba's correction (Phys. Rev. B 89, 195205), and count from that method's own band edges. The ions beyond the cell are added, as a second vibration that a point charge displaces, to the relaxation energies, Huang–Rhys factors, light, barriers and cross-sections. Cross-sections follow Alkauskas, Yan and Van de Walle (Phys. Rev. B 90, 075202), on each method's anharmonic curves. All take HSE06's electron–phonon coupling with the bands within 26 meV of the edge, uncorrected for the cell's charge, and a point charge's Sommerfeld factor at HSE06's harmonic mean mass. That analysis is by our own code. There is no spin–orbit coupling, dispersion term, vibrational entropy or narrowing of the gap by vibrations.", "lab_check": {"result": "This kind missed most of the marks that were set before it was compared with measurements. Only its levels passed. The figures are HSE06's, mostly for Si, Ge and GaN, and no gate oxide or silicon nitride was checked.", "levels": "Passed in HSE06 and DD-r²SCAN, and missed in the other two. 55 of 57 were found, and missed by 0.13 eV on average (10% of the gap), and by up to 0.67. DD-r²SCAN's missed by 0.13, HISS's by 0.18 and r²SCAN's by 0.28. Differences within a host missed by 0.14 eV, which is 90% of their mean size, though those over 0.2 eV had the right sign in 93% of pairs. The only three in oxides (Ga₂O₃ and ZnO) were all about 0.4 eV too shallow (34 to 71% of their depth). HSE06's gaps of GaN and AlN are 8% too narrow, and the other hybrids' 5 to 16% too wide. Oxides' gaps may be further off.", "relaxation_energies": "Missed. 20 were too large by 0.17 eV on average (53% of the measured mean), as an offset and not a factor, and the other hybrids' were larger still. In GaN about 0.07 eV of that comes from how the measured ones are defined. Changes within a host were good to 28%, and those over 0.1 eV had the right sign in 96% of pairs. Ten phonon energies were 37% too low, largely as they leave out the ions beyond the cell.", "light": "Missed. All 16 energies were too low, by 0.45 eV on average (17%; DD-r²SCAN's missed by 12% and HISS's by 11%) and by up to 1.3 in ZnO, though changes over 0.2 eV within a host all had the right sign. Ten widths in GaN were within 11% on average, but their order was unreliable.", "cross_sections": "Missed badly. 30 of 44 got a value. The 16 that release under three times their relaxation energy were off by a median factor of 10, and by up to 10⁵. The other 14 were off by a median factor of about 6,000, and by up to 10¹⁰ or more, nearly all too low, as were all 7 at attractive centres.", "barriers": "Missed. The cross-sections' own had a value for only 11, which missed by 0.02 eV on average, or as much as their size. Of the 16 classical barriers on the curves, 8 were under 0.1 eV, and the rest were 0.12 to 2.3 eV. So a high barrier or a small cross-section here doesn't show that the real capture is slow."}, "known_error": "A random sample, of 69 levels of 25 defects, was repeated in HSE06 in a cell about twice as large, at one k-point. In gaps over 2 eV the levels moved by 0.3% of the gap on average, the relaxation energies by 1.5% of their mean and the barriers by 5% of theirs. In narrower gaps those were 1.3%, 7% and 27%, the last mostly in a few cases. Cross-sections typically moved under twofold, but at worst by over 10⁵ (in Ge). By the later, fuller set of those repeats, about one in nine distances between the minima, and one in seven Huang–Rhys factors, moved by 10% or more. Searching 26 crossings in all coordinates changed their barriers by about 20% of their mean, and lowered 5 by over 0.1 eV. In a small cell, VASP's HSE06 repeated 172 sums of the two relaxation energies to 0.3% of their mean in the wider gaps, and to 0.5% in the narrower. In one more it ended in another electronic state, and was 55% higher. A barrier that rests on an extended curve is rough. Searching 61 defects again, with three times the random moves, found a lower state at 7 of their 183 stable charges (4%).", "definitions": "Q is the mass-weighted distance along the straight line from the higher charge's minimum (x = 0) to the lower's (x = 1). A charge's relaxation energy is its energy at the other's structure above its own minimum. Its phonon energy is from the cell's curvature along Q about that minimum, and its Huang–Rhys factor counts the phonons in its relaxation. A barrier on the curves is the least classical energy at which the two states meet, with the carrier at its band's edge. Tunnelling or a crossing off the line can make a real activation energy far lower, and a repulsive centre's field adds to it. Marcus's is (released − λ)²/4λ, for the mean relaxation energy λ, where the two are within twofold. A capture is inverted if it releases more than the final charge's relaxation energy. Light's energies are vertical ones, between the level and that band's edge. They're given where they lie in the gap and both charges keep the carrier on the defect, and don't show that it glows. A width is at half height, for a Gaussian. It takes one vibration along the line for all those in the cell, and so is narrower than they would give wherever soft and stiff ones both take part. A cross-section is for direct capture by many phonons alone, into one final structure, and is the coefficient over √(3kT/m), with the density-of-states mass. It leaves out capture through excited or hydrogen-like states, other vibrations, Auger capture and light, so a real one can be far larger. The carrier is taken to be in its band, though many oxides trap holes by themselves. A host's atom between the sites, with an empty site beside it, has sometimes just swung aside by about 1 Å, with its bonds whole. A small v is a vacancy.", "notes_with_values_in_HSE06_unless_they_name_another_method": ["Some of these results are doubtful; see the notes after them."], "band_gap_eV": {"HSE06": 6.09, "DD-r²SCAN": 6.88, "HISS": 6.97, "r²SCAN": 4.94}, "level_above_valence_band_eV": {"HSE06": 1.91, "DD-r²SCAN": 2.38, "HISS": 2.53, "r²SCAN": 1.15}, "distance_between_the_minima_u½Å": {"HSE06": 3.72, "DD-r²SCAN": 3.7, "HISS": 3.69, "r²SCAN": 3.53}, "longest_move_of_an_atom_Å": {"HSE06": 0.27, "DD-r²SCAN": 0.27, "HISS": 0.27, "r²SCAN": 0.26}, "part_of_each_relaxation_energy_from_ions_beyond_the_cell_eV": 0.29, "states": [{"charge": -3, "net_spin_μB": 1, "structure_in_HSE06": "A 7-fold site of Hf is empty.", "relaxation_energy_eV": {"HSE06": 1.37, "DD-r²SCAN": 1.55, "HISS": 1.69, "r²SCAN": 0.82}, "phonon_energy_meV": {"HSE06": 28, "DD-r²SCAN": 29, "HISS": 30, "r²SCAN": 26}, "Huang_Rhys_factor": {"HSE06": 42.0, "DD-r²SCAN": 47.0, "HISS": 51.0, "r²SCAN": 23.0}}, {"charge": -4, "net_spin_μB": 0, "structure_in_HSE06": "A 7-fold site of Hf is empty.", "relaxation_energy_eV": {"HSE06": 1.7, "DD-r²SCAN": 1.72, "HISS": 1.78, "r²SCAN": 1.53}, "phonon_energy_meV": {"HSE06": 30, "DD-r²SCAN": 31, "HISS": 31, "r²SCAN": 29}, "Huang_Rhys_factor": {"HSE06": 51.0, "DD-r²SCAN": 50.0, "HISS": 51.0, "r²SCAN": 46.0}}], "electron_capture": {"reaction": "v_Hf(-3) + e⁻ → v_Hf(-4)", "centre": "repulsive", "energy_released_eV": {"HSE06": 4.18, "DD-r²SCAN": 4.5, "HISS": 4.44, "r²SCAN": 3.78}, "Marcus's_barrier_eV": {"HSE06": 1.14, "DD-r²SCAN": 1.25, "HISS": 1.05, "r²SCAN": 1.45}, "emitted_light_eV": {"HSE06": 2.49, "DD-r²SCAN": 2.77, "HISS": 2.66, "r²SCAN": 2.25}, "its_width_at_0_K_eV": {"HSE06": 0.59, "DD-r²SCAN": 0.59, "HISS": 0.6, "r²SCAN": 0.58}, "absorbed_light_that_frees_the_carrier_eV": {"HSE06": 5.55, "DD-r²SCAN": 6.05, "HISS": 6.13, "r²SCAN": 4.6}, "doubts_on_the_cross_section": "A point charge overstates the repulsion of so heavy or weakly screened a carrier.", "direct_multiphonon_cross_section_at_300_K_cm²": {"HSE06": "under 1e-24", "DD-r²SCAN": "under 1e-24", "HISS": "under 1e-24", "r²SCAN": "under 1e-24"}, "in_HSE06": {"coupling_eV_per_u½Å": 0.014, "coupling_taken_at": "v_Hf(-3)", "Sommerfeld_factor_at_300_K": 7.3e-06}}, "hole_capture": {"reaction": "v_Hf(-4) + h⁺ → v_Hf(-3)", "centre": "attractive", "energy_released_eV": {"HSE06": 1.91, "DD-r²SCAN": 2.38, "HISS": 2.53, "r²SCAN": 1.15}, "barrier_rests_on_an_extended_curve_in": "HSE06, DD-r²SCAN, HISS and r²SCAN", "barrier_on_the_curves_eV": {"HSE06": 0.03, "r²SCAN": 0.09}, "Marcus's_barrier_eV": {"HSE06": 0.02, "DD-r²SCAN": 0.08, "HISS": 0.09, "r²SCAN": 0.0}, "emitted_light_eV": {"HSE06": 0.54, "DD-r²SCAN": 0.83, "HISS": 0.84, "r²SCAN": 0.34}, "its_width_at_0_K_eV": {"DD-r²SCAN": 0.5, "HISS": 0.57}, "absorbed_light_that_frees_the_carrier_eV": {"HSE06": 3.6, "DD-r²SCAN": 4.1, "HISS": 4.31, "r²SCAN": 2.69}, "doubts_on_the_cross_section": "The coupling along the line is very weak, as it is where symmetry forbids it, so other vibrations, or a band just past the edge, may carry the capture. An attractive centre often captures much faster through its hydrogen-like states.", "direct_multiphonon_cross_section_at_300_K_cm²": {"HSE06": 6.8e-15, "DD-r²SCAN": 2.2e-16, "HISS": 5.5e-16, "r²SCAN": 3.8e-15}, "its_range_among_the_hybrids_in_decades": 1.5, "in_HSE06": {"coupling_eV_per_u½Å": 0.0029, "coupling_taken_at": "v_Hf(-3)", "Sommerfeld_factor_at_300_K": 41.0, "coefficient_at_300_K_cm³_per_s": 4.3e-08, "cross_section_cm²": {"150 K": 1.1e-14, "450 K": 5.2e-15}, "its_activation_energy_near_300_K_eV": -0.02}}, "agreement_between_methods": {"the_level_lies": {"in the gap's lower half": "HSE06, DD-r²SCAN, HISS and r²SCAN"}, "the_lower_barrier_on_the_curves_is": {"the hole's": "HSE06, DD-r²SCAN, HISS and r²SCAN"}, "the_electron's_capture_is": {"inverted": "HSE06, DD-r²SCAN, HISS and r²SCAN"}, "the_hole's_capture_is": {"inverted": "HSE06, DD-r²SCAN, HISS and r²SCAN"}, "range_of_λ_among_the_hybrids_as_percent_of_its_mean": 12}, "atoms_in_HSE06": {"orbital_that_takes_the_carrier": "By Löwdin's projections at x = 0.5 and one k-point, which can make like atoms differ, it has 68% on O1 (mostly p) and 15% on O8 (mostly p), and 4% on the half of the atoms that is furthest from the defect.", "bonds_and_near_distances_that_change_most_Å_from_-3_to_-4": ["O1–O8 2.20 → 2.49", "O1–O6 3.301 → 3.089", "O10–Hf1 2.207 → 2.409", "Hf1–O1 2.128 → 1.953", "Hf2–O1 2.116 → 1.974", "O11–Hf2 2.078 → 2.198", "O5–O1 4.176 → 4.059", "O7–O1 3.388 → 3.503", "O8–Hf3 2.163 → 2.077", "O12–Hf1 2.110 → 2.193"], "shortest_distances_between_a_vacancy's_neighbours_Å": ["O–O 2.69 → 2.71 (2.54 in the perfect crystal)", "O–O 2.71 → 2.71 (2.52 in the perfect crystal)", "O–O 2.74 → 2.74 (2.54 in the perfect crystal)", "O–O 2.77 → 2.77 (2.52 in the perfect crystal)", "O–O 2.80 → 2.89 (2.72 in the perfect crystal)", "O–O 2.88 → 2.88 (2.65 in the perfect crystal)"], "columns": "atom | place at x = 0, in Å from the defect's middle | move to x = 1, in Å | moments at x = 0 and 1, in μB | Bader charges likewise", "nearest_atoms": ["O1 | 0.84 1.99 -0.66 | 0.13 -0.20 -0.13 | 0.76 0.00 | -0.83 -1.29", "O3 | -1.81 1.11 -0.88 | -0.02 0.00 0.01 | 0.01 0.00 | -1.30 -1.31", "O4 | -1.30 -1.47 1.35 | 0.00 0.00 0.00 | 0.00 0.00 | -1.34 -1.34", "O5 | -1.25 -1.55 -1.39 | 0.00 0.00 0.00 | 0.00 0.00 | -1.36 -1.36", "O7 | -0.52 0.95 2.27 | 0.00 0.00 0.00 | 0.00 0.00 | -1.31 -1.31", "Hf1 | 0.29 2.68 -2.59 | 0.08 -0.07 0.14 | 0.01 0.00 | 2.76 2.74", "Hf2 | 2.70 2.68 0.07 | -0.14 -0.03 -0.07 | 0.01 0.00 | 2.76 2.74", "O8 | 1.58 3.98 -1.25 | 0.00 0.17 -0.01 | 0.16 0.00 | -1.32 -1.40", "O9 | -1.84 0.92 4.51 | 0.00 0.01 0.01 | 0.00 0.00 | -1.38 -1.38", "O10 | -1.26 3.67 -3.82 | -0.03 0.04 0.00 | 0.00 0.00 | -1.41 -1.40", "O11 | 4.04 3.69 1.29 | -0.01 -0.01 -0.02 | 0.00 0.00 | -1.40 -1.41", "O12 | 1.36 4.04 -3.80 | 0.01 -0.02 0.00 | 0.00 0.00 | -1.40 -1.41", "Hf3 | 2.98 5.04 -2.52 | -0.01 0.00 -0.02 | 0.01 0.00 | 2.76 2.76"]}, "curves_in_HSE06": {"columns": "x | Q in u½Å | the cell's energy in eV above its own minimum, of v_Hf(-3) | of v_Hf(-4). Brackets mark a point that the curve leaves out, as one charge's electrons are changing their state there or before it, and a dash one that wasn't obtained.", "points": ["-1.39 | -5.15 | 2.599 | 7.203", "-0.67 | -2.49 | 0.602 | 3.743", "-0.33 | -1.23 | 0.145 | 2.432", "0.00 | 0.00 | 0.000 | 1.404", "0.25 | 0.93 | 0.081 | 0.801", "0.50 | 1.86 | 0.317 | 0.360", "0.75 | 2.79 | 0.687 | 0.091", "1.00 | 3.72 | (1.076) | 0.000", "1.31 | 4.87 | (1.238) | 0.144", "1.63 | 6.07 | (1.697) | 0.603", "1.96 | 7.30 | (2.490) | 1.400", "2.31 | 8.59 | (3.678) | 2.596"]}, "host_crystal": {"primitive_cell_Å": ["0.0000 5.0301 0.0000", "0.0000 0.0000 5.0588", "5.2461 0.0000 0.0000"], "supercell_matrix": [[-2, 1, -1], [1, -2, -1], [-1, -2, 1]], "nearest_image_Å": 12.4, "means_over_directions_in_r²SCAN": {"optical_permittivity": 4.71, "static_permittivity": 21.6, "mean_longitudinal_optical_phonon_meV": 81}, "masses_of_one_band_and_valley_in_HSE06": {"electron": {"density_of_states": 1.9, "harmonic_mean": 1.8}, "hole": {"density_of_states": 3.5, "harmonic_mean": 1.9}}}, "notes_on_the_results": {"notes_with_values_in_HSE06_unless_they_name_another_method": ["v_Hf(-3) is never the lowest charge (a negative U), by at least 0.12 eV: -2 and -4 are equal at 2.00 eV from the valence band's edge.", "This v_Hf(-4) lies 0.03 eV above the lowest that was found at that charge. The level between the two charges' lowest states is at 1.87 eV from the valence band's edge.", "In HSE06 the carrier changes its orbital on the defect between the minima. The curves keep to one orbital, so barriers beyond that change are less sure."]}, "run_times": ["HSE06 relaxation and search for lower electronic states in our DFT code, 3 runs (143 atoms): 25 to 41 s each on one H200.", "HSE06 in our DFT code: both charges' relaxations, the points of both curves, and the searches for lower electronic states (143 atoms): 249 s on one H200.", "HSE06 relaxation of the perfect supercell, and band edges in the primitive cell, in our DFT code (144 atoms): 20 s on one H200.", "HSE06 electron–phonon couplings with the band edges in our DFT code (143 atoms): 179 s on one H200.", "DD-r²SCAN in our DFT code: both charges' relaxations, the points of both curves, and the searches for lower electronic states (143 atoms): 310 s on one H200.", "DD-r²SCAN relaxation of the perfect supercell, and band edges in the primitive cell, in our DFT code (144 atoms): 23 s on one H200.", "HISS in our DFT code: both charges' relaxations, the points of both curves, and the searches for lower electronic states (143 atoms): 339 s on one H200.", "HISS relaxation of the perfect supercell, and band edges in the primitive cell, in our DFT code (144 atoms): 46 s on one H200.", "r²SCAN in our DFT code: both charges' relaxations, the points of both curves, and the searches for lower electronic states (143 atoms): 983 s on 32 vCPUs (Intel Xeon).", "r²SCAN relaxation of the perfect supercell, and band edges in the primitive cell, in our DFT code (144 atoms): 34 s on 32 vCPUs (AMD EPYC)."]}